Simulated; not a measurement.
{"formula": "C28H18Eu2N4O16S2", "space_group": "P-1", "property": "electric field gradients and quadrupole couplings", "method": {"name": "r²SCAN+rVV10", "program": "dft", "known_error": "In our tests on 74 crystals, none a known magnet or with a U, 83 quadrupole couplings lay typically 10% from the measured ones, but small ones can be far off, and in four salts with nearly degenerate d orbitals Fe's Mössbauer splittings were mostly 1.6 to 3 times too large."}, "notes": ["The gradients are for atoms at rest. Vzz is the tensor's principal value of largest size. A coupling is the size of eQVzz/h, for the isotope's tabulated quadrupole moment Q (Stone, IAEA, INDC(NDS)-0833, 2021). A site's number counts its element's sites in the structure's order.", "Spin–orbit coupling is left out, which can move the gradients at and beside Eu. In our tests it moved some heavy elements' by next to nothing, and Bi's in Bi₂Se₃ by over half.", "The gradients are those of the magnetic state, whose order, uneven filling of the orbitals or slight distortion can give a site a gradient or an asymmetry that the structure's symmetry forbids. Where it makes a site's atoms differ, the largest is given. An NQR line leaves out the hyperfine field of that order, which would split it.", "Our tests had no ²H, and no ¹⁴N in a molecule. Where water or a CH₃, NH₃ or NH₄ group turns, a measured coupling is an average, and can be far smaller.", "The remaining notes are on the crystal's structure and ground state.", "r²SCAN can make the volume of a compound of divalent Eu 5% too small. It also binds trivalent Eu too weakly, by about 0.6 eV for each Eu atom beyond its usual error, in our test against measurement."], "caution": "Some of these results are doubtful; see the notes after them.", "values": {"sites": {"N1": {"Vzz_1e21_V_per_m2": -5.99, "asymmetry": 0.49, "Vzz_axis": "at 50° to its shortest bond (to C)", "isotope": "14N", "quadrupole_coupling_size_MHz": 2.96, "highest_NQR_line_MHz": 2.59}, "N2": {"Vzz_1e21_V_per_m2": -4.42, "asymmetry": 0.64, "Vzz_axis": "at 89° to the line to its nearest atom, an H", "isotope": "14N", "quadrupole_coupling_size_MHz": 2.19, "highest_NQR_line_MHz": 1.99}, "H1": {"Vzz_1e21_V_per_m2": 2.75, "asymmetry": 0.06, "isotope": "2H", "quadrupole_coupling_size_MHz": 0.19, "highest_NQR_line_MHz": 0.145}, "H2": {"Vzz_1e21_V_per_m2": 2.86, "asymmetry": 0.07, "isotope": "2H", "quadrupole_coupling_size_MHz": 0.198, "highest_NQR_line_MHz": 0.152}, "H3": {"Vzz_1e21_V_per_m2": 2.83, "asymmetry": 0.08, "isotope": "2H", "quadrupole_coupling_size_MHz": 0.196, "highest_NQR_line_MHz": 0.151}, "H4": {"Vzz_1e21_V_per_m2": 2.79, "asymmetry": 0.15, "isotope": "2H", "quadrupole_coupling_size_MHz": 0.193, "highest_NQR_line_MHz": 0.152}, "H5": {"Vzz_1e21_V_per_m2": 2.83, "asymmetry": 0.07, "isotope": "2H", "quadrupole_coupling_size_MHz": 0.195, "highest_NQR_line_MHz": 0.15}, "H6": {"Vzz_1e21_V_per_m2": 2.84, "asymmetry": 0.04, "isotope": "2H", "quadrupole_coupling_size_MHz": 0.197, "highest_NQR_line_MHz": 0.149}, "H7": {"Vzz_1e21_V_per_m2": 3.67, "asymmetry": 0.15, "isotope": "2H", "quadrupole_coupling_size_MHz": 0.254, "highest_NQR_line_MHz": 0.2}, "H8": {"Vzz_1e21_V_per_m2": 2.89, "asymmetry": 0.07, "isotope": "2H", "quadrupole_coupling_size_MHz": 0.199, "highest_NQR_line_MHz": 0.153}, "H9": {"Vzz_1e21_V_per_m2": 3.46, "asymmetry": 0.13, "isotope": "2H", "quadrupole_coupling_size_MHz": 0.239, "highest_NQR_line_MHz": 0.187}, "Eu": {"Vzz_1e21_V_per_m2": null}, "C1": {"Vzz_1e21_V_per_m2": 2.07, "asymmetry": 0.37}, "C2": {"Vzz_1e21_V_per_m2": 3.95, "asymmetry": 0.33}, "C3": {"Vzz_1e21_V_per_m2": 3.22, "asymmetry": 0.16}, "C4": {"Vzz_1e21_V_per_m2": 2.86, "asymmetry": 0.1}, "C5": {"Vzz_1e21_V_per_m2": -2.78, "asymmetry": 0.14}, "C6": {"Vzz_1e21_V_per_m2": -2.79, "asymmetry": 0.65}, "C7": {"Vzz_1e21_V_per_m2": -2.26, "asymmetry": 0.35}, "C8": {"Vzz_1e21_V_per_m2": 2.41, "asymmetry": 0.21}, "C9": {"Vzz_1e21_V_per_m2": 1.52, "asymmetry": 0.71}, "C10": {"Vzz_1e21_V_per_m2": -2.14, "asymmetry": 0.36}, "C11": {"Vzz_1e21_V_per_m2": 3.36, "asymmetry": 0.2}, "C12": {"Vzz_1e21_V_per_m2": 3.27, "asymmetry": 0.14}, "C13": {"Vzz_1e21_V_per_m2": 2.79, "asymmetry": 0.31}, "C14": {"Vzz_1e21_V_per_m2": 3.81, "asymmetry": 0.44}, "O1": {"Vzz_1e21_V_per_m2": -12.4, "asymmetry": 0.63, "isotope": "17O", "quadrupole_coupling_size_MHz": 7.69, "highest_NQR_line_MHz": 2.16}, "O2": {"Vzz_1e21_V_per_m2": -13.4, "asymmetry": 0.6, "isotope": "17O", "quadrupole_coupling_size_MHz": 8.3, "highest_NQR_line_MHz": 2.35}, "O3": {"Vzz_1e21_V_per_m2": 11.8, "asymmetry": 0.13, "isotope": "17O", "quadrupole_coupling_size_MHz": 7.29, "highest_NQR_line_MHz": 2.18}, "O4": {"Vzz_1e21_V_per_m2": -10.9, "asymmetry": 0.93, "isotope": "17O", "quadrupole_coupling_size_MHz": 6.76, "highest_NQR_line_MHz": 1.81}, "O5": {"Vzz_1e21_V_per_m2": 12.3, "asymmetry": 0.14, "isotope": "17O", "quadrupole_coupling_size_MHz": 7.61, "highest_NQR_line_MHz": 2.27}, "O6": {"Vzz_1e21_V_per_m2": 12.0, "asymmetry": 0.08, "isotope": "17O", "quadrupole_coupling_size_MHz": 7.43, "highest_NQR_line_MHz": 2.23}, "O7": {"Vzz_1e21_V_per_m2": -14.2, "asymmetry": 0.72, "isotope": "17O", "quadrupole_coupling_size_MHz": 8.77, "highest_NQR_line_MHz": 2.43}, "O8": {"Vzz_1e21_V_per_m2": -11.0, "asymmetry": 0.61, "isotope": "17O", "quadrupole_coupling_size_MHz": 6.83, "highest_NQR_line_MHz": 1.93}, "S": {"Vzz_1e21_V_per_m2": 2.88, "asymmetry": 0.41, "isotope": "33S", "quadrupole_coupling_size_MHz": 4.83, "highest_NQR_line_MHz": 2.48}}}, "structure": {"cell": {"a": 7.493, "b": 9.514, "c": 10.107, "alpha": 100.18, "beta": 98.62, "gamma": 93.82}, "sites": [["N", "2i", 0.076, 0.2547, 0.327], ["N", "2i", 0.2015, 0.6807, 0.727], ["H", "2i", 0.0305, 0.7965, 0.014], ["H", "2i", 0.1514, 0.9006, 0.7407], ["H", "2i", 0.2603, 0.3802, 0.6923], ["H", "2i", 0.3406, 0.6949, 0.7484], ["H", "2i", 0.312, 0.6882, 0.0824], ["H", "2i", 0.3668, 0.476, 0.4155], ["H", "2i", 0.373, 0.0822, 0.6971], ["H", "2i", 0.469, 0.4753, 0.1196], ["H", "2i", 0.4901, 0.0938, 0.8417], ["Eu", "2i", 0.3118, 0.0861, 0.381], ["C", "2i", 0.0231, 0.6911, 0.368], ["C", "2i", 0.0266, 0.159, 0.6336], ["C", "2i", 0.0435, 0.3092, 0.0059], ["C", "2i", 0.0489, 0.5695, 0.0146], ["C", "2i", 0.0903, 0.5554, 0.6871], ["C", "2i", 0.0969, 0.7895, 0.7164], ["C", "2i", 0.0851, 0.4028, 0.3452], ["C", "2i", 0.1243, 0.4126, 0.6735], ["C", "2i", 0.2021, 0.6504, 0.398], ["C", "2i", 0.2263, 0.328, 0.0543], ["C", "2i", 0.2315, 0.5058, 0.388], ["C", "2i", 0.2376, 0.583, 0.0611], ["C", "2i", 0.3249, 0.4644, 0.0807], ["C", "2i", 0.3669, 0.7518, 0.453], ["O", "2i", 0.0613, 0.9196, 0.3055], ["O", "2i", 0.1659, 0.1222, 0.5847], ["O", "2i", 0.2221, 0.062, 0.0978], ["O", "2i", 0.3564, 0.8853, 0.4967], ["O", "2i", 0.4385, 0.2436, 0.2416], ["O", "2i", 0.4823, 0.1645, 0.0092], ["O", "2i", 0.4919, 0.0675, 0.7438], ["O", "2i", 0.4797, 0.2959, 0.5352], ["S", "2i", 0.3474, 0.1856, 0.0983]], "relaxed_in": "r²SCAN+rVV10", "starting_structure": "a measured one from the Crystallography Open Database"}, "ground_state": {"method": "r²SCAN+rVV10", "program": "dft", "energy_above_hull_meV_per_atom": 177, "magnetic_order": "ferromagnetic", "kind_of_order_is_decided_in_this_method": false}, "notes_on_the_results": {"notes": ["In 10²¹ V/m², Vzz comes out as +11.8 (asymmetry 0.08) at Eu. That isn't given as a value, since the f shell isn't half full, and this calculation can't be relied on for which of its orbitals are filled.", "By Löwdin's projections, N1's p orbital along the axis of Vzz holds 1.50 electrons, and the two across it 1.21 each on average; N2's p orbital along the axis of Vzz holds 1.50 electrons, and the two across it 1.25 each on average. These counts move charge from anions to cations, so they compare only between sites with like neighbours, and to about 0.03 electron. In our tests such counts followed large changes of a gradient, but not always those of about 10%.", "At H1, H2, H3, H4, H5, H6, H7, H8, H9, C1, C2, C3, C4, C5, C6, C7, C8, C9, C10, C11, C12, C13, C14, O1, O2, O3, O4, O5, O6, O7, O8 and S, a coarser mesh of k-points may change the gradient by up to a quarter, or by 0.04 × 10²¹ V/m² where it is small.", "Where the asymmetry is near 1, Vzz's sign and axis say little.", "The remaining notes are on the crystal's structure and ground state.", "Its Eu has a moment of about 6 μB, which marks it as trivalent, or nearly so. The real trivalent ion has no moment in its ground state, since its orbital moment, which is left out here, cancels its spin. r²SCAN+rVV10 also puts its one empty majority-spin 4f level at or just above the Fermi level, which closes any real gap or makes it far too narrow.", "The magnetic order is undecided, since the lowest states are too close to rank with confidence.", "The ground state's Fermi level lies about 0.2 eV below a gap of about 2.9 eV, with 2 holes between them for every 70 atoms. A functional without exact exchange, or a high symmetry, can spread out a carrier that the real crystal traps. r²SCAN puts europium's filled 4f states too high, which often closes a gap, and then makes its magnetic order unreliable. In that functional the crystal's electrons nearly fill whole bands, so the real one may well be a semiconductor.", "r²SCAN+rVV10 can choose the wrong magnetic order in a metal."]}, "run_times": {"this_property": ["r²SCAN+rVV10 single point with electric field gradients, 2 runs (70 atoms, spin-polarised): 5.8 min (84 k-points) and 10 min (160 k-points) on 16 vCPUs (AMD EPYC).", "r²SCAN+rVV10 single point (70 atoms, 160 k-points, spin-polarised): 18 min on 16 vCPUs (AMD EPYC).", "Together these used 9.1 vCPU-hours."]}}